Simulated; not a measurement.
{"formula": "Gd3BiSn4O14", "space_group": "R-3m", "property": "Mössbauer parameters", "of": {"nucleus": "155Gd"}, "method": {"name": "r²SCAN", "program": "dft", "known_error": "In our tests its isomer shifts missed 17 measured ones by 0.02 mm/s on average, of a range of 0.7."}, "notes": ["The parameters are for atoms at rest. Velocities are for the γ ray of 86.5 keV. The coupling is eQVzz, for the ground level's tabulated quadrupole moment Q of +1270 mb (Stone, IAEA, INDC(NDS)-0833, 2021).", "The isomer shift is against a source in SmPd₃, from the density at the nucleus by a straight line that is fitted to the measured shifts of 17 sites. Thirteen of those sites are in closely related silicides, and none is in an oxide. In our tests on three metals, Vzz was 0.4 to 1.6 times the measured one.", "Spin–orbit coupling is left out, which can move the gradients at and beside Gd, Bi and Sn. In our tests it moved some heavy elements' by next to nothing, and Bi's in Bi₂Se₃ by over half.", "The gradients are those of the magnetic state, whose order, uneven filling of the orbitals or slight distortion can give a site a gradient or an asymmetry that the structure's symmetry forbids.", "The remaining notes are on the crystal's structure and ground state.", "r²SCAN can choose the wrong magnetic order, or give one to a crystal that really has none."], "caution": "The crystal's structure or ground state is in some doubt; see the notes after the results.", "values": {"sites": {"Gd": {"isomer_shift_mm_per_s": 0.57, "quadrupole_coupling_mm_per_s": -8.65, "Vzz_1e21_V_per_m2": -19.6, "asymmetry": 0.09, "Vzz_axis": "towards a neighbouring O"}}}, "structure": {"cell": {"a": 7.447, "c": 18.151}, "sites": [["Gd", "9d", 0.5, 0, 0.5], ["Bi", "3a", 0, 0, 0], ["Sn", "3b", 0, 0, 0.5], ["Sn", "9e", 0.5, 0, 0], ["O", "6c", 0, 0, 0.1278], ["O", "18h", 0.1382, 0.8618, 0.6959], ["O", "18h", 0.1398, 0.8602, 0.445]], "relaxed_in": "r²SCAN", "starting_structure": "a guess, made by putting other elements into another crystal's structure, and relaxing or resizing it with learned potentials"}, "ground_state": {"method": "r²SCAN", "program": "dft", "energy_above_hull_meV_per_atom": 4, "magnetic_order": "ferrimagnetic", "kind_of_order_is_decided_in_this_method": false}, "notes_on_the_results": {"notes": ["No hyperfine field is given, since in our tests at Eu and Gd its contact part was 3 to 8 times the whole measured field.", "The remaining notes are on the crystal's structure and ground state.", "The magnetic order is undecided, since the lowest states are too close to rank with confidence.", "The gap depends on the order: in r²SCAN and on the same k-points, another state, with opposed spins and no net moment, has a gap that is 0.05 eV wider.", "Without spin–orbit coupling, a wide gap in r²SCAN of an oxide of Bi is typically within about 10% of the measured edge of absorption."]}, "run_times": {"this_property": ["r²SCAN single point with electric field gradients (22 atoms, 128 k-points, spin-polarised): 44 s on 16 vCPUs (Intel Xeon)."]}}